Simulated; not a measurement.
{"formula": "La2Pt9Al16", "space_group": "Immm", "property": "relaxed structure and formation energy", "method": {"name": "r²SCAN", "program": "dft", "known_error": "On alloys and other crystals with few anions or none in our tests, it missed measured formation enthalpies by 0.05 eV per atom and volumes by 1.5% on average. Its competing phases and elements may have used any of our builds. Put on one zero, their energies agreed within 0.13 meV per atom in nine of ten, but about one magnetic run in fifty ended in another state."}, "notes": ["A learned potential took the relaxation's first steps, and DFT finished it. No distortion of lower symmetry was looked for, except any that an order of spins or orbitals brings, so the crystal may be unstable against one.", "The values with spin–orbit coupling rest on a further run, with no atom moved. All the others leave it out.", "The hull is built from a list of measured and predicted phases of these elements, in the same method. Most of those were relaxed by a learned potential and then loosely by DFT, which in a few left the potential's cell as it was.", "In our tests the cohesive energies of 22 transition metals missed by 0.4 eV per atom on average, and a compound carries its elements' errors in proportion.", "The states at the Fermi level are averaged over about 0.1 eV.", "A label such as Pt1 counts that element's sites, in the structure's order.", "The formation energy is relative to double hcp La, fcc Pt and fcc Al.", "Our list of phases has no other structure of this formula, so none was compared."], "values": {"formation_energy_eV_per_atom": -1.077, "energy_above_hull_meV_per_atom": 0, "cohesive_energy_eV_per_atom": 5.39, "band_gap_eV": 0.0, "states_at_fermi_level_per_eV_per_atom": 0.24, "unenhanced_sommerfeld_coefficient_mJ_per_K2_per_mol_of_atoms": 0.57, "density_g_per_cm3": 8.96, "volume_Å3_per_atom": 16.92, "magnetic_order": "none", "formation_energy_with_spin_orbit_eV_per_atom": -1.067, "band_gap_with_spin_orbit_eV": 0.0, "states_at_fermi_level_with_spin_orbit_per_eV_per_atom": 0.25, "dimensions_of_bonding": 3, "is_polar": false, "nearest_neighbours_Å": {"Pt–Al": 2.51, "La–Pt": 3.31}, "neighbours": {"La": "6 Pt (4 at 3.31 and 2 at 3.43 Å) and 12 Al at 3.33 to 3.70 Å", "Pt1": "8 Al (4 at 2.51 and 4 at 2.61 Å) [cube]", "Pt2": "8 Al (2 at 2.51, 2 at 2.64 and 4 at 2.71 Å) and 2 Pt at 3.01 Å", "Pt3": "8 Al (4 at 2.53, 2 at 2.64 and 2 at 2.75 Å) and 2 La at 3.43 Å", "Pt4": "7 Al at 2.51 to 2.65 Å, 1 Pt at 3.01 Å and 2 La at 3.31 Å", "Al1": "4 Pt at 2.64 Å and 7 Al (1 at 2.73, 4 at 2.86 and 2 at 2.95 Å)", "Al2": "4 Pt (2 at 2.61 and 2 at 2.62 Å), 5 Al (4 at 2.93 and 1 at 3.13 Å) and 2 La at 3.33 Å", "Al3": "4 Pt (1 at 2.51, 1 at 2.52 and 2 at 2.53 Å), 5 Al (1 at 2.83, 2 at 2.86 and 2 at 2.88 Å) and 1 La at 3.34 Å [2 more Al at 3.31 Å]", "Al4": "5 Pt (1 at 2.51, 2 at 2.56 and 2 at 2.71 Å), 5 Al at 2.80 to 2.95 Å and 1 La at 3.42 Å [2 more Al at 3.31 Å]", "Al5": "4 Pt (1 at 2.51, 2 at 2.65 and 1 at 2.75 Å), 5 Al (1 at 2.80, 2 at 2.88 and 2 at 3.00 Å) and 3 La (2 at 3.36 and 1 at 3.70 Å)"}, "lowest_mixture_of_other_formulas": [{"formula": "LaPt3Al5", "space_group": "Pnma", "share_of_atoms": 0.431, "formation_energy_eV_per_atom": -1.117, "structure_is_by_analogy": true}, {"formula": "Pt2Al3", "space_group": "P-3m1", "share_of_atoms": 0.327, "formation_energy_eV_per_atom": -1.083, "structure_is_from": "the Materials Project"}, {"formula": "La4Pt9Al24", "space_group": "P-1", "share_of_atoms": 0.242, "formation_energy_eV_per_atom": -0.968, "structure_is_by_analogy": true}], "energy_above_that_mixture_meV_per_atom": -7}, "structure": {"cell": {"a": 4.165, "b": 11.988, "c": 18.302}, "sites": [["La", "4i", 0, 0, 0.2278], ["Pt", "2a", 0, 0, 0], ["Pt", "4h", 0, 0.2485, 0.5], ["Pt", "4j", 0.5, 0, 0.3766], ["Pt", "8l", 0, 0.3126, 0.3409], ["Al", "4g", 0, 0.3862, 0], ["Al", "4j", 0.5, 0, 0.0856], ["Al", "8l", 0, 0.1179, 0.3928], ["Al", "8l", 0, 0.1717, 0.0786], ["Al", "8l", 0, 0.3066, 0.2039]], "relaxed_in": "r²SCAN", "before_relaxation": {"source": "a guess, made by putting other elements into another crystal's structure, and relaxing or resizing it with learned potentials", "space_group": "Immm", "cell": {"a": 4.182, "b": 12.006, "c": 18.285}, "sites": [["La", "4i", 0, 0, 0.2283], ["Pt", "2a", 0, 0, 0], ["Pt", "4h", 0, 0.2474, 0.5], ["Pt", "4j", 0.5, 0, 0.3779], ["Pt", "8l", 0, 0.312, 0.3413], ["Al", "4g", 0, 0.3866, 0], ["Al", "4j", 0.5, 0, 0.0853], ["Al", "8l", 0, 0.1178, 0.3933], ["Al", "8l", 0, 0.172, 0.0786], ["Al", "8l", 0, 0.3064, 0.2039]]}}, "notes_on_the_results": {"notes": ["The relaxed crystal is itself among the listed phases, one built by analogy with a form of Ce₂Pt₉Al₁₆.", "No lower state came from starting with parallel spins."]}, "run_times": {"relaxation_and_ground_state": ["The learned potential PET-MAD, first guess at the structure, which DFT may not use (27 atoms): 14 s on 4 vCPUs (AMD EPYC).", "r²SCAN single point (27 atoms, 24 k-points, spin-polarised): 26 s on 4 vCPUs (AMD EPYC).", "r²SCAN single point, 4 runs (27 atoms): from 8 s (81 k-points, light settings) to 14 s (81 k-points, spin-polarised, light settings) on 16 vCPUs (AMD EPYC), summing to 47 s.", "r²SCAN relaxation, 2 runs (27 atoms, 5 steps): 19 s (80 k-points) and 30 s (216 k-points) on 16 vCPUs (AMD EPYC).", "r²SCAN single point with band energies (27 atoms, 144 k-points, bands at 117 k-points): 26 s on 16 vCPUs (AMD EPYC).", "r²SCAN single point with density of states (27 atoms, 48 k-points, 384-point k-mesh for the density of states): 11 s on 16 vCPUs (AMD EPYC).", "r²SCAN+SOC single point with density of states (27 atoms, 48 k-points, 384-point k-mesh for the density of states): 33 s on 16 vCPUs (AMD EPYC).", "Together these used 47 vCPU-minutes."]}}